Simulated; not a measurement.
{"formula": "La3AlTiS7", "space_group": "P6_3", "property": "pair of antisites", "of": {"defect": "Al and Ti on each other's sites", "charge": 0}, "method": {"name": "r²SCAN supercell, relaxed in a fixed cell", "program": "dft", "known_error": "It wasn't checked against measurement; in our tests larger cells changed it by up to 0.52 eV, and may change it by more where the two atoms aren't neighbours or leave their sites."}, "notes": ["Two nearby atoms of unlike elements, from among Al, La and Ti, were exchanged in a ferromagnetic supercell of 72 atoms that repeats every 10.1 Å, and all atoms were relaxed in the fixed cell.", "Only the neutral defect was calculated, though in a crystal with a gap a charged one may cost less.", "The remaining notes are on the crystal's structure and ground state.", "r²SCAN can choose the wrong magnetic order, or give one to a crystal that really has none."], "caution": "The crystal's structure or ground state is in some doubt; see the notes after the results.", "structure": {"cell": {"a": 10.115, "c": 6.29}, "sites": [["La", "6c", 0.1485, 0.3773, 0], ["Al", "2b", "1/3", "2/3", 0.424], ["Ti", "2a", 0, 0, 0.324], ["S", "2b", "1/3", "2/3", 0.7794], ["S", "6c", 0.0921, 0.2276, 0.5766], ["S", "6c", 0.0994, 0.5765, 0.2812]], "relaxed_in": "r²SCAN", "starting_structure": "a calculated one from the Materials Project"}, "values": {"energy_to_exchange_two_nearby_atoms_eV": 1.71}, "ground_state": {"method": "r²SCAN", "program": "dft", "energy_above_hull_meV_per_atom": 0, "magnetic_order": "ferromagnetic", "kind_of_order_is_decided_in_this_method": false}, "notes_on_the_results": {"notes": ["The cheapest pair is Al–Ti (6.32 Å), whose exchange takes 1.71 eV.", "The mean distance to the atoms that were nearest to each site goes from 2.25 to 2.32 Å with Ti on Al's site (4 S) and from 2.55 to 2.46 Å with Al on Ti's site (6 S).", "The exchanged atoms' moments: Ti +0.6 μB, against +1.2 on its own site. Each is counted in a sphere whose size follows the atom's shortest bond, so part of a change can come from that. The crystal's gap in r²SCAN is 0.22 eV, and the swap leaves 1.0 electrons in it, about 0.1 eV above the valence band.", "A learned potential (PET-OMat) gave DFT its first guesses, and found no other low minimum by pushing the atoms around this pair, leaving aside any in which it goes back. Also relaxed: another Al–Ti (6.32 Å), at the same energy; a third Al–Ti (6.32 Å), at the same energy; Al–Ti (5.85 Å), 0.01 eV higher; another Al–Ti (5.85 Å), 0.01 eV higher; a third Al–Ti (5.85 Å), 0.01 eV higher. Further pairs were relaxed only with that potential, which puts Al–La (3.70 Å), Al–La (3.72 Å), Al–La (3.69 Å) and 6 more higher, though it can misrank them.", "The remaining notes are on the crystal's structure and ground state.", "The crystal's relaxation moved far from the starting structure.", "The magnetic order is undecided, since the lowest states are too close to rank with confidence.", "A distortion to a lower symmetry strains the crystal by up to 0.5% and shifts atoms by up to 0.05 Å, which is averaged out in the structure that is given.", "Calculated moments can open a gap as narrow as this crystal's in one that is really a metal, as r²SCAN's do in TaSe₂, though a real gap may also be wider."]}, "run_times": {"this_property": ["The learned potential PET-OMat, relaxations of a supercell with an antisite pair (72 atoms, 15 defect positions): 55 s on 16 vCPUs (AMD EPYC).", "r²SCAN relaxation in a fixed cell, 3 runs (72 atoms, 8 k-points, spin-polarised): from 5.2 min (7 steps) to 6.3 min (8 steps) on 16 vCPUs (Intel Xeon), summing to 17 min.", "r²SCAN single point, 8 runs (spin-polarised): from 22 s (24 atoms, 24 k-points) to 5.7 min (72 atoms, 28 k-points) on 16 vCPUs, summing to 18 min.", "Together these used 9.6 vCPU-hours.", "Its runs, timed or not, include those on the perfect crystal."]}}